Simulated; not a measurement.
{"formula": "Cm2Ni2Cu", "space_group": "Immm", "property": "electric field gradients and quadrupole couplings", "method": {"name": "r²SCAN", "program": "our DFT code", "known_error": "In our tests on 74 crystals, none a known magnet or with a U, 83 quadrupole couplings lay typically 10% from the measured ones, but small ones can be far off, and in four salts with nearly degenerate d orbitals Fe's Mössbauer splittings were mostly 1.6 to 3 times too large."}, "notes": ["The gradients are for atoms at rest. Vzz is the tensor's principal value of largest size. A coupling is the size of eQVzz/h, for the isotope's tabulated quadrupole moment Q (Stone, IAEA, INDC(NDS)-0833, 2021).", "Spin–orbit coupling is left out, which can move the gradients at and beside Cm. In our tests it moved some heavy elements' by next to nothing, and Bi's in Bi₂Se₃ by over half.", "The gradient at Ni is less sure than the known error says. In our repeats of gradients over 0.3 × 10²¹ V/m² that passed our other checks, our DFT code's and VASP's sizes differed by over a quarter at 17 of 48 sites of Ni and 12 of 44 of Ir, against 4% of all others.", "The gradients are those of the magnetic state, whose order, uneven filling of the orbitals or slight distortion can give a site a gradient or an asymmetry that the structure's symmetry forbids. Where it makes a site's atoms differ, the largest is given. An NQR line leaves out the hyperfine field of that order, which would split it.", "The remaining notes are on the crystal's structure and ground state.", "Nearly all the compounds of Cm from which the hull is built are copies of like elements' compounds, so a missing competing phase is likelier than usual.", "r²SCAN can choose the wrong magnetic order in a metal."], "caution": "Some of these results are doubtful; see the notes after them.", "values": {"sites": {"Cm": {"Vzz_1e21_V_per_m2": null}, "Ni": {"Vzz_1e21_V_per_m2": 5.46, "asymmetry": 0.35, "isotope": "61Ni", "quadrupole_coupling_size_MHz": 21.4, "highest_NQR_line_MHz": 10.9}, "Cu": {"Vzz_1e21_V_per_m2": 5.69, "asymmetry": 0.96, "Vzz_axis": "along c", "isotope": "63Cu", "quadrupole_coupling_size_MHz": 30.3, "highest_NQR_line_MHz": 17.3}}}, "structure": {"cell": {"a": 4.215, "b": 5.188, "c": 8.234}, "sites": [["Cm", "4i", 0, 0, 0.3029], ["Ni", "4g", 0, 0.2569, 0], ["Cu", "2b", 0, 0.5, 0.5]], "relaxed_in": "r²SCAN", "starting_structure": "a guess, made by putting other elements into another crystal's structure, with its cell estimated from like compounds, by learned potentials and a fit to DFT's volumes"}, "ground_state": {"method": "r²SCAN", "program": "our DFT code", "energy_above_hull_meV_per_atom": 0, "magnetic_order": "antiferromagnetic"}, "notes_on_the_results": {"notes": ["In 10²¹ V/m², Vzz comes out as +21.2 (asymmetry 0.11) at Cm. That isn't given as a value, since the f shell may be partly filled, and this calculation can't be relied on for which of its orbitals are filled.", "By Löwdin's projections, Cu's d orbitals hold 9.70 electrons, and dxy + dx²−y² − (dxz + dyz)/2 − dz² is −0.02, with z along the axis of Vzz. These counts move charge from anions to cations, so they compare only between sites with like neighbours, and to about 0.03 electron. A positive imbalance makes Vzz more positive, but uneven p orbitals, which aren't counted, often outweigh it.", "At Ni, a coarser mesh of k-points may change the gradient by up to a quarter, or by 0.04 × 10²¹ V/m² where it is small.", "Where the asymmetry is near 1, Vzz's sign and axis say little."]}, "run_times": {"this_property": ["Our DFT code, r²SCAN single point with electric field gradients, 2 runs (10 atoms, spin-polarised): 84 s (1,008 k-points) and 3.2 min (2,304 k-points) on 16 vCPUs (Intel Xeon).", "Our DFT code, r²SCAN single point (10 atoms, 480 k-points, spin-polarised): 70 s on 16 vCPUs (Intel Xeon).", "Together these used 92 vCPU-minutes."]}}